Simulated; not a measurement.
{"formula": "VTeSe4", "space_group": "C2/m", "property": "magnetic ground state among collinear orders", "method": {"name": "r²SCAN+rVV10", "program": "dft", "known_error": "On metals of V to Ni other than oxides and halides in our tests, it told rightly whether a magnet has a net moment or is an antiferromagnet in 82 of 96, made strong magnets' net moments 14% too large on average, and gave moments to 13 of 22 that have no magnetic order. Its competing phases and elements may have used any of our builds. Put on one zero, their energies agreed within 0.13 meV per atom in nine of ten, but about one magnetic run in fifty ended in another state."}, "notes": ["The moments are spins alone, and a site's is that within a sphere whose radius is about 0.4 of its atom's shortest bond.", "A label such as Se1 counts that element's sites, in the structure's order.", "The values with spin–orbit coupling rest on a further run, with no atom moved and the spins started along c. All the others leave it out.", "The polarisation is averaged over about 0.1 eV.", "Moments that are too large can reverse the polarisation's sign, as they do in iron.", "In our tests, without rVV10, r²SCAN made most magnetic metals' net moments too large, a few by over half. A weak moment can be several times too large, and even a large one may not be real.", "Without a U, r²SCAN+rVV10 can turn an insulating sulfide or selenide with moments into a metal, as r²SCAN did GaV₄S₈ in our tests, though most such metals had no gap in HSE06 either."], "caution": "Some of these results are doubtful; see the notes after them.", "structure": {"cell": {"a": 12.303, "b": 3.661, "c": 6.659, "beta": 99.14}, "sites": [["V", "2a", 0, 0, 0], ["Te", "2d", 0, 0.5, 0.5], ["Se", "4i", 0.1282, 0, 0.3407], ["Se", "4i", 0.3807, 0, 0.1174]], "relaxed_in": "r²SCAN+rVV10", "starting_structure": "a calculated one from the Open Quantum Materials Database"}, "values": {"magnetic_order": "ferromagnetic", "kind_of_order_is_decided_in_this_method": false, "net_moment_μB_per_formula_unit": 1.11, "magnetisation_T": 0.087, "site_moments_μB": {"V": 1.52, "Se1": -0.09, "Se2": -0.15}, "spin_polarisation_at_fermi_level_percent": 37, "with_spin_orbit": {"sizes_of_spin_moments_μB": {"V": 1.54}, "net_spin_moment_μB_per_formula_unit": 1.16}, "without_it_on_the_same_k_points": {"sizes_of_spin_moments_μB": {"V": 1.53}, "net_spin_moment_μB_per_formula_unit": 1.16}, "list_of_orders": [{"order": "parallel spins", "energy_meV_per_magnetic_atom": 0}, {"order": "spins opposed in none of the V–V pairs at 3.66 Å, half at 6.42 Å and none at 6.66 Å", "energy_meV_per_magnetic_atom": 1.0}, {"order": "spins opposed in none of the V–V pairs at 3.66 Å, all at 6.42 Å and none at 6.66 Å", "energy_meV_per_magnetic_atom": 3.7}, {"order": "spins opposed in half of the V–V pairs at 3.66 Å, 3/4 at 6.42 Å and none at 6.66 Å", "energy_meV_per_magnetic_atom": 93}, {"order": "spins opposed in all of the V–V pairs at 3.66 Å, half at 6.42 Å and all at 6.66 Å", "energy_meV_per_magnetic_atom": 137}]}, "ground_state": {"method": "r²SCAN+rVV10", "program": "dft", "energy_above_hull_meV_per_atom": 28}, "notes_on_the_results": {"notes": ["By their coarse meshes of k-points, the list's energies can be several meV off.", "The crystal's relaxation began in space group P-1 with 6 atoms in the primitive cell, and ended within 0.03 Å of the higher symmetry of space group C2/m.", "The magnetic order is undecided, since the lowest states are too close to rank with confidence. One of them has opposed spins and no net moment, and the values are for another.", "This is the lowest state found from nine collinear starts. The list's distances and energies, per V, are from rougher runs with fewer k-points, on the structure relaxed from parallel spins. With the two compared states relaxed and with the full k-points, the best other state lies 0.9 meV per V higher. The list leaves out further states, from +131 up."]}}